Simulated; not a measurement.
{"title": "The residual resistivity of RhSi (MnP type) with vacancies on sites of Rh, 6.0 for each 100 of all its sites, which is 12% of its Rh sites", "composition, at.%": {"Si": 53.2, "Rh": 46.8}, "the perfect crystal": "RhSi (MnP type), Pnma (62)", "series": ["The residual resistivity of RhSi (MnP type) with vacancies on sites of Rh", "The residual resistivity of RhSi (MnP type) with defects, about 6 for each 100 of all the crystal's sites", "The residual resistivity of silicides with vacancies on sites of the other element, about 6 for each 100 of all the crystal's sites"], "method": "The Kubo–Greenwood formula, summed by our own script on the levels and velocities of plane-wave PAW DFT in VASP 6.6.1, in r²SCAN, PBEsol and LDA, all on structures that PBEsol relaxed at 400 eV on 2×2×2 k-points. Each method has one self-consistent run on each cell, on 8 other inequivalent k-points, at 400 eV, with a Gaussian smearing of 0.1 eV and the PBE PAW datasets Si and Rh. The runs have no spin, and no moments were tried. A periodic cell conducts perfectly by itself, so each one's conductivity, as a mean over directions, was summed with an added scattering rate η of 0.1 to 0.5 eV (a Lorentzian's half width), and fitted to 1/(ρ + aη) + cη. The result is the cells' mean ρ, and the extrapolation is our own. The atoms are at rest, so it leaves out phonons, as well as grain boundaries, surfaces, spin–orbit coupling and localisation beyond the cell.", "structures found by": "Three supercells of different shapes each had 100 Si and 100 Rh sites. In each, 12 random Rh atoms were taken out. Each cell was shaken and relaxed on the learned potential PET-MAD, and PBEsol then relaxed its atoms and its cell. The disorder is frozen in, and wasn't annealed. We didn't calculate whether the crystal would hold so much, or would hold it in this form, so a real film may instead have other defects, clusters or a second phase.", "our tests": "We compared about 680 of our results with about 3 defects for each 100 sites, in PBEsol, with the dilute limit by another method and program, which they needn't match exactly. In hosts with ample carriers, about 530 defects with no spin gave a median of 0.99 times that limit, with four fifths between 0.78 and 1.22 times, and all between 0.3 and 2.5. Another 70 weak scatterers, whose limit is under 5 µΩ·cm, gave 0.8 to 2.3 times, and 34 that were run with spin 0.2 to 1.9. In semimetals and other hosts with few carriers, 46 gave 0.1 to 3.3 times. That leaves out the cases that we call unresolved and ten whose guests lay in another place, and no larger amount was compared. The functionals share these errors, so their spread is no bound on them.", "lab check": "This method narrowly passed its lab check on crystals. r²SCAN (or PBEsol, for three with moments) was off by a factor of 1.32 on average, where our limit for passing is 1.35, against the measured residual resistivities of 21 crystals with 2 to 26% of vacancies or solutes. It gave 0.6 to 1.3 times the measured value, but 3.5 times for one nitride whose perfect crystal is unstable. It put in the right order all ten pairs that differ only in amount, and whose measured values differ by over 20%. None had interstitials or exchanged atoms, and none was of NiAl, TiN, Ru, Mo, Rh or Ir.", "doubts": ["Some of these results are doubtful; see the notes after them."], "results": {"r²SCAN": {"the residual resistivity, in µΩ·cm": 335, "the same from each cell alone, µΩ·cm": [346, 294, 363], "the same from η of 0.2 to 0.6 eV, µΩ·cm": 347, "the same for the perfect crystal, which should give zero, µΩ·cm": 26.9, "states at the Fermi level, per eV and atom": 0.29, "the perfect crystal's states there": 0.26}, "PBEsol": {"the residual resistivity, in µΩ·cm": 317, "the same from each cell alone, µΩ·cm": [329, 282, 340], "the same from η of 0.2 to 0.6 eV, µΩ·cm": 327, "the same for the perfect crystal, which should give zero, µΩ·cm": 31.8, "states at the Fermi level, per eV and atom": 0.32, "the perfect crystal's states there": 0.28}, "LDA": {"the residual resistivity, in µΩ·cm": 311, "the same from each cell alone, µΩ·cm": [324, 277, 334], "the same from η of 0.2 to 0.6 eV, µΩ·cm": 322, "the same for the perfect crystal, which should give zero, µΩ·cm": 31.9, "states at the Fermi level, per eV and atom": 0.32, "the perfect crystal's states there": 0.29}}, "the methods' range, as % of their mean": 7, "the resistivity over the number of defects for each 100 of all the sites, µΩ·cm": {"r²SCAN": 56, "PBEsol": 53, "LDA": 52}, "each element's rough share of the states at the Fermi level within the atoms' spheres, in r²SCAN, %": {"Si": 13, "Rh": 87}, "the relaxed cells, in PBEsol": {"density, g/cm³": 7.5, "the perfect crystal's density, g/cm³": 8.05, "swelling over the perfect crystal with as many sites, % by volume (unsure by 0.5 points or more)": -2.8, "the largest principal strain of any cell against the perfect crystal, at equal volumes, % (unsure by up to 2 points)": 2.1, "rms move of the atoms from their sites, Å": 0.1, "shortest and typical distance from an atom of the first element to the nearest of the second, Å": {"Rh–Rh": [2.81, 2.85], "Rh–Si": [2.31, 2.39], "Si–Si": [2.43, 2.63]}}, "the first cell": {"vectors, Å": [[-5.581, 11.906, -0.017], [-11.124, -5.927, -6.358], [-5.543, -2.977, 12.696]], "atoms, Å": [["Si", -7.31, -2.26, -0.33], ["Si", -14.97, -3.75, 6.71], ["Si", -10.19, -2.45, -2.69], ["Si", -12.12, -3.86, 9.08], ["Si", -7.32, 0.71, -0.34], ["Si", -14.96, -0.68, 6.72], ["Si", -10.09, 0.74, -2.85], ["Si", -12.13, -0.75, 9.17], ["Si", -12.79, 0.7, 5.95], ["Si", -14.88, 2.27, 0.31], ["Si", -15.69, 0.78, 3.47], ["Si", -12.15, 2.24, 2.83], ["Si", -7.31, 3.74, -0.35], ["Si", -14.97, 2.2, 6.7], ["Si", -10.09, 3.75, -2.91], ["Si", -12.13, 2.28, 9.16], ["Si", -12.89, 3.76, 6.0], ["Si", -15.04, 5.23, 0.21], ["Si", -15.68, 3.72, 3.45], ["Si", -12.16, 5.26, 2.85], ["Si", -7.21, 6.81, -0.42], ["Si", -15.02, 5.27, 6.69], ["Si", -10.11, 6.72, -2.89], ["Si", -12.08, 5.4, 9.08], ["Si", -12.87, 6.72, 6.04], ["Si", -9.45, -3.73, 0.26], ["Si", -10.15, -5.23, 3.46], ["Si", -12.2, 8.19, 2.84], ["Si", -7.22, 9.66, -0.4], ["Si", -9.47, -3.77, 6.71], ["Si", -10.11, -5.19, 9.81], ["Si", -12.1, 8.09, 9.12], ["Si", -7.34, -2.25, 6.02], ["Si", -9.4, -0.77, 0.32], ["Si", -10.16, -2.1, 3.59], ["Si", -6.55, -0.76, 2.86], ["Si", -1.76, 0.76, -0.33], ["Si", -9.44, -0.76, 6.62], ["Si", -10.08, -2.26, 9.84], ["Si", -6.57, -0.78, 9.17], ["Si", -7.32, 0.73, 6.02], ["Si", -9.37, 2.22, 0.36], ["Si", -10.14, 0.61, 3.6], ["Si", -6.6, 2.23, 2.84], ["Si", -7.23, 0.75, 12.4], ["Si", -9.37, 2.25, 6.71], ["Si", -10.08, 0.74, 9.86], ["Si", -6.61, 2.25, 9.15], ["Si", -7.37, 3.78, 6.03], ["Si", -9.33, 5.26, 0.33], ["Si", -10.09, 3.76, 3.54], ["Si", -6.6, 5.24, 2.85], ["Si", -18.42, -2.19, 6.01], ["Si", -9.46, 5.46, 6.83], ["Si", -10.1, 3.83, 9.89], ["Si", -17.79, -0.63, 2.76], ["Si", -7.34, 6.87, 5.94], ["Si", -9.34, 8.22, 0.32], ["Si", -10.02, 6.8, 3.58], ["Si", -6.65, 8.23, 2.92], ["Si", -18.37, 0.76, 6.07], ["Si", -9.47, 8.0, 6.72], ["Si", -10.18, 6.53, 10.15], ["Si", -17.86, 2.25, 2.72], ["Si", -18.47, 3.56, -0.46], ["Si", -3.8, -0.74, 0.35], ["Si", -4.44, -2.28, 3.59], ["Si", -17.68, 5.3, -3.38], ["Si", -18.47, 3.73, 5.98], ["Si", -3.74, -0.81, 6.73], ["Si", -4.39, -2.3, 9.72], ["Si", -17.85, 5.14, 2.69], ["Si", -12.83, -5.0, -0.5], ["Si", -3.8, 2.24, 0.37], ["Si", -4.46, 0.78, 3.59], ["Si", -12.02, -3.53, -3.86], ["Si", -12.84, -5.21, 6.05], ["Si", -14.93, -3.68, 0.29], ["Si", -15.65, -5.19, 3.49], ["Si", -12.17, -3.71, 2.79], ["Si", -12.85, -2.42, -0.5], ["Si", -3.83, 5.25, 0.34], ["Si", -4.48, 3.67, 3.56], ["Si", -12.15, -0.75, -3.56], ["Si", -12.84, -2.18, 5.96], ["Si", -14.91, -0.73, 0.28], ["Si", -15.66, -2.18, 3.48], ["Si", -12.14, -0.77, 2.88], ["Si", -12.86, 0.77, -0.38], ["Si", -15.03, 2.3, -6.08], ["Si", -15.63, 0.79, -2.85], ["Si", -12.09, 2.41, -3.61], ["Si", -12.84, 3.77, -0.36], ["Si", -20.48, 2.22, 6.66], ["Si", -15.69, 3.87, -2.74], ["Si", -12.09, 5.07, -3.65], ["Si", -12.86, 6.69, -0.35], ["Si", -15.0, -6.68, 6.72], ["Si", -10.07, -5.24, -2.82], ["Si", -12.13, 8.3, -3.63], ["Rh", -13.94, -5.23, 8.24], ["Rh", -8.37, -0.8, -1.92], ["Rh", -5.57, -0.76, -1.26], ["Rh", -13.87, -2.24, 8.24], ["Rh", -8.34, 2.23, -1.9], ["Rh", -16.65, -2.21, 7.62], ["Rh", -5.57, 2.2, -1.28], ["Rh", -13.89, 0.76, 1.87], ["Rh", -13.94, 2.25, 4.44], ["Rh", -16.71, 0.81, 1.22], ["Rh", -11.15, 2.27, 5.07], ["Rh", -13.86, 0.77, 8.24], ["Rh", -8.33, 5.26, -1.91], ["Rh", -5.57, 5.23, -1.3], ["Rh", -13.88, 3.77, 1.87], ["Rh", -13.96, 5.23, 4.43], ["Rh", -16.71, 3.71, 1.18], ["Rh", -11.16, 5.29, 5.12], ["Rh", -13.87, 3.76, 8.21], ["Rh", -8.33, 8.24, -1.94], ["Rh", -16.66, 3.73, 7.58], ["Rh", -13.92, 6.7, 1.86], ["Rh", -8.42, -3.73, 4.45], ["Rh", -11.14, -5.22, 1.15], ["Rh", -11.2, 8.21, 5.09], ["Rh", -13.89, 6.71, 8.21], ["Rh", -8.32, -3.71, 10.8], ["Rh", -11.13, 8.26, 11.4], ["Rh", -8.34, -2.25, 1.91], ["Rh", -8.37, -0.76, 4.45], ["Rh", -11.14, -2.27, 1.16], ["Rh", -5.56, -0.76, 5.11], ["Rh", -8.3, -2.27, 8.24], ["Rh", -8.34, -0.74, 10.8], ["Rh", -11.1, -2.21, 7.57], ["Rh", -16.69, -6.65, 5.07], ["Rh", -8.33, 0.71, 1.92], ["Rh", -8.38, 2.23, 4.47], ["Rh", -11.12, 0.73, 1.26], ["Rh", -5.58, 2.22, 5.08], ["Rh", -8.31, 0.71, 8.25], ["Rh", -8.35, 2.25, 10.8], ["Rh", -11.07, 0.74, 7.59], ["Rh", -16.7, -3.68, 5.09], ["Rh", -8.32, 3.75, 1.91], ["Rh", -8.37, 5.26, 4.48], ["Rh", -11.08, 3.76, 1.3], ["Rh", -5.59, 5.19, 5.05], ["Rh", -8.34, 3.79, 8.24], ["Rh", -8.37, 5.21, 10.78], ["Rh", -11.1, 3.77, 7.62], ["Rh", -16.72, -0.71, 5.1], ["Rh", -8.31, 6.76, 1.95], ["Rh", -11.09, 6.73, 1.29], ["Rh", -16.67, 2.25, -1.29], ["Rh", -19.5, 2.23, 4.35], ["Rh", -16.73, 2.25, 5.09], ["Rh", -8.31, 9.71, 1.95], ["Rh", -2.76, -0.75, 4.5], ["Rh", -5.52, -2.24, 1.3], ["Rh", -13.93, -6.71, 4.38], ["Rh", -5.45, -2.29, 7.61], ["Rh", -16.75, 5.19, 5.05], ["Rh", -2.73, 0.74, 1.98], ["Rh", -5.53, 0.74, 1.29], ["Rh", -13.9, -5.17, 1.86], ["Rh", -13.94, -3.7, 4.44], ["Rh", -5.54, 0.74, 7.63], ["Rh", -11.18, -3.77, 5.07], ["Rh", -13.85, -2.17, -4.44], ["Rh", -13.92, -0.74, -1.93], ["Rh", -5.54, 3.74, 1.27], ["Rh", -11.16, -0.76, -1.34], ["Rh", -13.9, -2.19, 1.87], ["Rh", -13.93, -0.72, 4.44], ["Rh", -16.69, -2.15, 1.25], ["Rh", -13.87, 0.8, -4.48], ["Rh", -13.89, 2.3, -1.93], ["Rh", -5.54, 6.75, 1.24], ["Rh", -11.11, 2.28, -1.28], ["Rh", -13.91, 3.73, -4.45], ["Rh", -13.91, 5.24, -1.95], ["Rh", -5.58, 9.67, 1.27], ["Rh", -11.09, 5.25, -1.27], ["Rh", -13.87, 6.7, -4.48], ["Rh", -8.37, -3.76, -1.91], ["Rh", -11.11, -5.26, -5.15], ["Rh", -11.14, 8.18, -1.29]]}, "notes_on_the_results": {"doubts": ["Above about 300 µΩ·cm, localisation and the functionals' too small gaps matter, so the true value may be far higher.", "The perfect crystal should give zero, but gives 32 µΩ·cm in PBEsol and 32 µΩ·cm in LDA, as the fit can take low transitions between a crystal's own bands for scattering. This value may be too high by about as much.", "The perfect crystal has few or slow carriers, which so few k-points sample poorly, so with few or weak defects the value may be off severalfold."]}, "run_times": ["relaxations with the learned potential PET-MAD, and not DFT, 4 runs (188 to 200 atoms): 18 to 28 s each on 4 vCPUs (Intel Xeon).", "PBEsol relaxation, in VASP, 4 runs (188 to 200 atoms): 1,018 to 1,786 s each on 32 vCPUs (AMD EPYC, Intel Xeon).", "r²SCAN single point with optical matrix elements, in VASP, 6 runs (188 to 200 atoms): 1,129 to 2,735 s each on 32 vCPUs (AMD EPYC, Intel Xeon).", "PBEsol single point with optical matrix elements, in VASP, 6 runs (188 to 200 atoms): 848 to 1,851 s each on 32 vCPUs (AMD EPYC, Intel Xeon).", "LDA single point with optical matrix elements, in VASP, 6 runs (188 to 200 atoms): 940 to 1,695 s each on 32 vCPUs (AMD EPYC, Intel Xeon)."]}